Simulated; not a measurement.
{"formula": "NaTl2NbSe4", "space_group": "I-4", "property": "band gap", "method": {"name": "HSE06, without phonons or spin–orbit coupling, but for the values that name the coupling", "program": "dft", "known_error": "In our tests on 150 semiconductors to which it gave 1 to 4 eV, HSE06 missed the measured gap by 0.3 eV on average, and was up to about 1 eV too narrow in ionic ones."}, "notes": ["The change that spin–orbit coupling makes to the gap is from HSE06 made self-consistent with it.", "In our tests on 16 gaps under 4 eV, HSE06 with the coupling was 0.2 eV narrower than measured on average, and it can be 1 eV narrower in an ionic crystal.", "Coordinates of k are in the reciprocal axes of the conventional cell."], "caution": "The crystal's structure or ground state is in some doubt; see the notes after the results.", "values": {"band_gap_eV": 2.44, "gap_type": "indirect", "valence_top_at": "zone-boundary point k = (0.5, 0.5, 0)", "conduction_bottom_at": "zone-boundary point k = (0.5, 0, 0.5)", "least_direct_gap_eV": 2.5, "least_direct_gap_at": "zone-boundary point k = (0.5, 0.5, 0)", "band_gap_with_spin_orbit_eV": 2.34, "least_direct_gap_with_spin_orbit_eV": 2.43}, "structure": {"cell": {"a": 7.933, "c": 8.026}, "sites": [["Na", "2a", 0, 0, 0], ["Tl", "2b", 0, 0, 0.5], ["Tl", "2c", 0, 0.5, 0.25], ["Nb", "2d", 0, 0.5, 0.75], ["Se", "8g", 0.1611, 0.3113, 0.922]], "relaxed_in": "r²SCAN+rVV10", "starting_structure": "a calculated one from the Alexandria database"}, "ground_state": {"method": "r²SCAN+rVV10", "program": "dft", "energy_above_hull_meV_per_atom": 77, "band_gap_eV": 1.99, "band_gap_with_spin_orbit_eV": 1.92, "magnetic_order": "none"}, "notes_on_the_results": {"notes": ["The remaining notes are on the crystal's structure and ground state.", "The crystal's relaxation moved far from the starting structure."]}, "run_times": {"this_property": ["HSE06 single point with band energies, 2 runs (8 atoms): 12 s (16 k-points, bands at 2 k-points) and 22 s (32 k-points, bands at 1 k-point) on 16 vCPUs (Intel Xeon).", "HSE06+SOC single point with band energies (8 atoms, 16 k-points, bands at 2 k-points): 98 s on 16 vCPUs (Intel Xeon).", "Together these used 35 vCPU-minutes."]}}